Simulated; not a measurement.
{"formula": "Ni2Rh3", "space_group": "C2/m", "property": "magnetic ground state among collinear orders", "method": {"name": "r²SCAN", "program": "dft", "known_error": "On metals of V to Ni other than oxides and halides in our tests, it told rightly whether a magnet has a net moment or is an antiferromagnet in 82 of 96, made strong magnets' net moments 14% too large on average, and gave moments to 13 of 22 that have no magnetic order. Its competing phases and elements may have used any of our builds. Put on one zero, their energies agreed within 0.13 meV per atom in nine of ten, but about one magnetic run in fifty ended in another state."}, "notes": ["The moments are spins alone, and a site's is that within a sphere whose radius is about 0.4 of its atom's shortest bond.", "A label such as Rh1 counts that element's sites, in the structure's order.", "Moments that are too large can reverse the polarisation's sign, as they do in iron.", "In our tests r²SCAN made most magnetic metals' net moments too large, a few by over half. A weak moment can be several times too large, and even a large one may not be real."], "caution": "Some of these results are doubtful; see the notes after them.", "structure": {"cell": {"a": 8.262, "b": 3.682, "c": 5.863, "beta": 134.69}, "sites": [["Ni", "4i", 0.3955, 0, 0.1952], ["Rh", "2a", 0, 0, 0], ["Rh", "4i", 0.1964, 0, 0.599]], "relaxed_in": "r²SCAN", "starting_structure": "a calculated one from the Alexandria database"}, "values": {"magnetic_order": "ferromagnetic", "kind_of_order_is_decided_in_this_method": true, "net_moment_μB_per_formula_unit": 3.38, "magnetisation_T": 0.62, "site_moments_μB": {"Ni": 0.95, "Rh1": 0.59, "Rh2": 0.53}, "spin_polarisation_at_fermi_level_percent": -12, "list_of_orders": [{"order": "parallel spins", "energy_meV_per_magnetic_atom": 0}, {"order": "spins opposed in none of the Ni–Ni pairs at 2.58 Å and all at 2.66 Å (0.7 μB on Ni and 0.5 μB on only 1/3 of the Rh)", "energy_meV_per_magnetic_atom": 16.6}, {"order": "spins opposed in none of the Rh2–Rh2 pairs at 2.57 Å, none of the Ni–Ni pairs at 2.58 Å, all of the Rh2–Rh2 pairs at 2.64 Å and half of the Ni–Ni pairs at 2.66 Å (0.7 μB on Ni and 0.2 μB on only 1/3 of the Rh)", "energy_meV_per_magnetic_atom": 21}, {"order": "spins opposed in all of the Rh2–Rh2 pairs at 2.57 Å, all of the Ni–Ni pairs at 2.58 Å, none of the Rh2–Rh2 pairs at 2.64 Å and all of the Ni–Ni pairs at 2.66 Å (0.5 μB on Ni and 0.2 μB on only 2/3 of the Rh)", "energy_meV_per_magnetic_atom": 25}]}, "ground_state": {"method": "r²SCAN", "program": "dft", "energy_above_hull_meV_per_atom": 33}, "notes_on_the_results": {"notes": ["By their coarse meshes of k-points, the list's energies can be several meV off.", "The polarisation is averaged over about 0.1 eV, and is negative since it favours the minority spin.", "This is the lowest state found from 27 collinear starts. The list's distances and energies, per Ni or Rh atom, are from rougher runs with fewer k-points, on the structure relaxed from parallel spins. With the two compared states relaxed and with the full k-points, the best other state lies 14.5 meV per Ni or Rh atom higher. The list leaves out further states, from +22 up."]}}